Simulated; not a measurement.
{"formula": "AlMo4Te4Se4", "space_group": "F-43m", "property": "refractive index and optical absorption", "method": {"name": "r²SCAN by independent particles, moved to HSE06's gap, without excitons, local fields, phonons or spin–orbit coupling", "program": "dft", "known_error": "We have no test on magnets, and in our tests on 54 other crystals with direct gaps over 1.2 eV, it missed the refractive index measured below the gap by 3% on average."}, "notes": ["Spin–orbit coupling, which is left out, may change the gap and this spectrum.", "The onsets share the error of HSE06's gap. We have no test on such magnets, and in our tests on 44 magnetic insulators of 3d metals HSE06 missed the measured gap by 0.7 eV on average.", "The remaining notes are on the crystal's structure and ground state.", "r²SCAN can choose the wrong magnetic order, or give one to a crystal that really has none."], "caution": "Some of these results are doubtful; see the notes after them.", "structure": {"cell": {"a": 10.758}, "sites": [["Al", "4a", 0, 0, 0], ["Mo", "16e", 0.4051, 0.4051, 0.4051], ["Te", "16e", 0.137, 0.137, 0.137], ["Se", "16e", 0.6301, 0.6301, 0.6301]], "relaxed_in": "r²SCAN", "starting_structure": "a calculated one, made by putting other elements into a structure from the Materials Project or the Crystallography Open Database and relaxing it with the learned potential PET-OMat"}, "values": {"refractive_index_at_long_wavelengths": 3.44, "electronic_permittivity": 11.8, "refractive_index_at_589_nm": 3.78, "abbe_number": null, "onset_of_direct_absorption_at_1_per_μm_eV": 1.05, "onset_above_band_gap_eV": 0.18, "onset_of_direct_absorption_at_10_per_μm_eV": 1.84, "direct_absorption_at_589_nm_per_μm": 3.4, "efficiency_of_an_ideal_solar_cell_0.5_μm_thick_by_direct_absorption_percent": 19.6}, "ground_state": {"method": "r²SCAN", "program": "dft", "energy_above_hull_meV_per_atom": 6, "magnetic_order": "ferromagnetic", "kind_of_order_is_decided_in_this_method": false}, "notes_on_the_results": {"notes": ["Every transition is moved up by 0.60 eV, which makes the least direct gap 1.02 eV, as in HSE06. The band gap in HSE06 is 0.87 eV, and without a phonon or the flip of a spin nothing is absorbed between the two.", "The transition across r²SCAN's least direct gap, at X, is forbidden or nearly so: its Kane energy 2|p|²/m is under 0.01 eV. The first transition at that point whose mean Kane energy is 1 eV or more lies 1.59 eV higher.", "Some polarisation reaches 1 per μm at 1.04 eV, and each has done so by 1.18 eV. But they don't all reach it at once until 1.70 eV.", "Up to 8 eV, the mean ε₂, smoothed by 0.1 eV, has peaks of 1.2 at 1.2 eV, 3.1 at 1.9 eV, 18 at 3.6 eV and 13 at 5.5 eV.", "Light of 589 nm lies above the direct gap, so the index there is the real part of a complex one, which we haven't tested and which can change fast with the wavelength. The mean index rises by 0.7903 from 656 to 486 nm, for an Abbe number of 3.5, which doesn't count, since the crystal absorbs at or near those wavelengths.", "Sunlight (AM1.5G) offers 52.1 mA/cm² above the band gap of 0.87 eV, of which a film 500 nm thick on a mirror, with no reflection at its front, absorbs 36.7 by direct transitions. With only the radiative loss of a perfect absorber with that gap, a film's efficiency would be 19.6%. That is as uncertain as the absorption near the edge.", "The shift exceeds the gap that it corrects, so the strength of the absorption near the edge is uncertain. Where that absorption is strong, the index is uncertain too, even at long wavelengths. In a magnet one shift for all transitions is crude, and those within an ion's own shell, which colour many such crystals, are missing. Its magnetic order, with its orbitals, has less symmetry than the given structure, and so adds to any difference between polarisations. Domains, or warmth, would average that part out. If p, d or f levels of Te form a band edge, spin–orbit coupling mixes them, which can brighten a weak or forbidden transition, though not one that parity forbids, and can shrink the spread between polarisations.", "The order of its spins splits polarisations that the given structure makes alike, so the spread of the onsets is unsure, and the birefringence may owe something to that order.", "HSE06 can hold up moments and open a false gap in a compound of a 4d or 5d metal that is really a metal, as many ruthenates and molybdates are.", "The remaining notes are on the crystal's structure and ground state.", "The magnetic order is undecided, since the lowest states are too close to rank with confidence.", "A distortion to a lower symmetry strains the crystal by up to 0.9% and shifts atoms by up to 0.05 Å, which is averaged out in the structure that is given.", "In r²SCAN, a gap as narrow as this crystal's is often half the real one, or less."]}, "run_times": {"this_property": ["HSE06 single point with band energies, 2 runs (13 atoms, 3×3×3 k-mesh, bands at 6 k-points, spin-polarised): 62 to 97 s each on 16 vCPUs (AMD EPYC).", "PBEsol+U single point, 2 runs (13 atoms, 2×2×2 k-mesh, spin-polarised): 9 s each on 4 vCPUs (AMD EPYC).", "PBEsol+U search for the lowest filling of the orbitals (13 atoms, 2×2×2 k-mesh, spin-polarised, light settings): 6.5 min on 4 vCPUs (AMD EPYC).", "r²SCAN single point with independent-particle optics (13 atoms, 5×5×5 k-mesh, 172 bands, k·p interpolation between the k-points, spin-polarised): 64 s on 16 vCPUs (AMD EPYC).", "r²SCAN single point with independent-particle optics (13 atoms, 5×5×5 k-mesh, 1 k-point for the optics, 37 empty bands, spin-polarised): 56 s on 16 vCPUs (AMD EPYC).", "Together these used 1.7 vCPU-hours."]}}